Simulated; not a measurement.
{"formula": "MgInSn2", "space_group": "P4/mmm", "property": "Mössbauer parameters", "of": {"nucleus": "119Sn"}, "method": {"name": "r²SCAN", "program": "dft", "known_error": "In our tests its isomer shifts missed 27 measured ones by 0.12 mm/s on average, and its splittings were typically a quarter off, and too large for tin(II)."}, "notes": ["The parameters are for atoms at rest. Velocities are for the γ ray of 23.87 keV. The splitting has the sign of eQVzz, for the excited level's tabulated quadrupole moment Q of −132 mb (Stone, IAEA, INDC(NDS)-0833, 2021).", "The isomer shift is against CaSnO₃ or SnO₂, from the density at the nucleus by a straight line that is fitted to the measured shifts of 27 sites. How well it ranks similar crystals hasn't been tested.", "Spin–orbit coupling is left out, which can move the gradients at and beside In and Sn. In our tests it moved some heavy elements' by next to nothing, and Bi's in Bi₂Se₃ by over half.", "The remaining notes are on the crystal's structure and ground state.", "r²SCAN puts grey tin, the reference for Sn, about 0.1 eV per atom too far below white tin, the metal (against the real difference in Mehl et al., arXiv:2010.07168). So a metal's formation energy can be about 0.1 eV too high for each Sn atom, as our fit to measured intermetallics also finds, with a wide scatter. That changes its energy above the hull only where elemental Sn is a competing phase."], "caution": "The crystal's structure or ground state is in some doubt; see the notes after the results.", "values": {"sites": {"Sn": {"isomer_shift_mm_per_s": 2.71, "quadrupole_splitting_mm_per_s": -0.66, "Vzz_1e21_V_per_m2": 7.77, "asymmetry": 0.44, "Vzz_axis": "at right angles to c"}}}, "structure": {"cell": {"a": 4.764, "c": 4.422}, "sites": [["Mg", "1a", 0, 0, 0], ["In", "1c", 0.5, 0.5, 0], ["Sn", "2e", 0, 0.5, 0.5]], "relaxed_in": "r²SCAN", "starting_structure": "a calculated one from the Alexandria database"}, "ground_state": {"method": "r²SCAN", "program": "dft", "energy_above_hull_meV_per_atom": 133, "magnetic_order": "none"}, "notes_on_the_results": {"notes": ["By Löwdin's projections, Sn's valence shell holds 1.65 s and 2.70 p electrons, of which the p orbital along the axis of Vzz holds 0.75 electrons, and the two across it 0.97 each on average. These counts move charge from anions to cations, so they compare only between sites with like neighbours, and to about 0.03 electron. In our tests such counts followed large changes of a gradient, but not always those of about 10%. In a few test crystals an s electron was worth about +3.6 mm/s of shift, and a p electron −0.4.", "The remaining notes are on the crystal's structure and ground state.", "Another structure of this formula, one from Alexandria in space group Cmmm, lies 15 meV per atom below the crystal."]}, "run_times": {"this_property": ["r²SCAN single point with electric field gradients (4 atoms, 9,826 k-points): 8 s on 16 vCPUs (AMD EPYC).", "r²SCAN single point with electric field gradients (4 atoms, 3,744 k-points): 27 s on 4 vCPUs (Intel Xeon).", "r²SCAN single point (4 atoms, 1,960 k-points): 24 s on 4 vCPUs (Intel Xeon).", "Together these used 5.5 vCPU-minutes."]}}